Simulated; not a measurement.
{"formula": "CuAl2", "space_group": "I4/mcm", "property": "the elastic constants, and the bulk, shear and Young's moduli, in a hybrid", "method": {"name": "small strains in a hybrid, starting from the crystal as relaxed in B3LYP", "program": "dft", "run_in": "B3LYP", "as_run": ["The DFT code strained the relaxed crystal in B3LYP. Its stresses are corrected for a coarse k-mesh by runs of r²SCAN. r²SCAN has next to no gap there, so that correction is rough. With unscreened exchange a metal's shear constants may be further off."], "by_quantity": ["elastic constant C₁₁, elastic constant C₁₂, elastic constant C₁₃, elastic constant C₃₃, elastic constant C₄₄, elastic constant C₆₆: B3LYP; from a calculation that gave no moduli"], "in_general": "The crystal is strained slightly along each independent direction, in the hybrid that relaxed it and its own magnetic order. Each cell's atoms are relaxed on a coarse k-mesh, and r²SCAN's change of stress on a fine one corrects for that, except in a magnetic or correlated insulator, or where a strain nearly closes r²SCAN's gap. The moduli are Hill's means at 0 K. The DFT code relaxes the crystal and each strained cell's atoms, and gives the stresses. Our own scripts combine them and fit the constants.", "caveats": ["Those differ slightly, which adds to the error of any difference between the runs, and can by itself fail a check."]}, "caution": "Some of these results are doubtful; see the notes after them.", "values": {"bulk_modulus_in_GPa": null, "shear_modulus_in_GPa": null, "Young's_modulus_in_GPa": null}, "structure": {"cell": {"a": 6.153, "c": 4.817}, "sites": [["Cu", "4a", 0, 0, 0.25], ["Al", "8h", 0.1579, 0.6579, 0]], "relaxed_in": "B3LYP", "starting_structure": "a measured one from the Crystallography Open Database"}, "notes_on_the_results": {"notes": ["The DFT code strained the relaxed crystal in B3LYP. Its stresses are corrected for a coarse k-mesh by runs of r²SCAN. r²SCAN has next to no gap there, so that correction is rough. With unscreened exchange a metal's shear constants may be further off.", "Elastic constants in GPa (atoms relaxed under strains of about 2%, x along a and y in the plane of a and b): C₁₁ = 179, C₁₂ = 41.3, C₁₃ = 48.2, C₃₃ = 165, C₄₄ = −19.6, C₆₆ = 44.6.", "The crystal is mechanically unstable, and has no moduli: the strain ε₄ lowers its energy.", "With 216 k-points on the coarse mesh in place of 125, it isn't clearly stable either."], "on_the_method": {"caveats": ["The crystal is mechanically unstable, and has no moduli: the strain ε₄ lowers its energy.", "With 216 k-points on the coarse mesh in place of 125, it isn't clearly stable either."]}}, "run_times": {"this_calculation": ["r²SCAN relaxation in a fixed cell for the elastic constants, 5 runs (6 atoms, 14×14×14 k-mesh): from 9 s (3 steps) to 95 s (4 steps) on 16 vCPUs, summing to 3.8 min.", "B3LYP relaxation in a fixed cell for the elastic constants, 4 runs (6 atoms, 5×5×5 k-mesh): from 33 s to 1.7 min (both of those: 4 steps) on 16 vCPUs, summing to 4.4 min.", "r²SCAN single point for the elastic constants, 8 runs (6 atoms): from 3 s (5×5×5 k-mesh) to 5 s (6×6×6 k-mesh) on 4 vCPUs, summing to 32 s.", "r²SCAN single point for the elastic constants, 4 runs (6 atoms, 14×14×14 k-mesh): 5 to 9 s each on 16 vCPUs (AMD EPYC), summing to 30 s.", "B3LYP single point for the elastic constants, 4 runs (6 atoms, 6×6×6 k-mesh): 29 to 38 s each on 16 vCPUs, summing to 2.2 min.", "Together these used 2.9 vCPU-hours."]}}